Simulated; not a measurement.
{"material": "amorphous SiO₂/largely crystalline HfO₂ with an oxide layer of 75% Nb and 25% Y", "family": "dipole layers between amorphous silica and largely crystalline hafnia", "design": {"dopant": "Y", "codopant": "Nb", "share": 75}, "added_cations_1e14_per_cm2": {"Nb": 5.44, "Y": 1.81}, "method": "Learned potentials made this structure. NEP89 quenched the two films, and PET-MAD relaxed them, and then, with every mass set to 25 u, melted the middle of the stack at 5000 K, held it at 3200 K for 4.5 ps, cooled it to 1400 K in 9 ps and then to 100 K, and relaxed it. r²SCAN at 500 eV (PAW, Γ point, dipole correction) then relaxed it for up to 12 steps, towards 0.12 eV/Å. Atoms tagged 0 stayed where the potentials put them, and those tagged 2 moved as one body. The undoped stacks' and crystalline oxides' values were calculated beforehand in the DFT code, with the same PAW files. A threshold shift is the vacuum step of a blank, which is the same stack with a layer of HfO₂, less this stack's.", "check_against_measurements": "This method missed its check: for six elements, differences between mean shifts were 0.32 V off, where 0.25 was allowed and predicting no change gives 0.44. That supports a large change's direction, and not its size. The other quantities are unchecked. No measured shift was compared for Nb. Measured with Y alone, in other stacks: −0.14 V for 0.1 nm of its oxide, and −0.22 V for 0.7 nm (Zheng et al., IEEE Transactions on Electron Devices, 2022).", "limits": "There is no silicon channel, gate metal or fixed charge, and the layer was put at the interface by hand. The potentials have no explicit long-range electrostatics. PET-MAD's energies favour large dipoles more than r²SCAN's do, so it probably exaggerates differences between layers. The slab's free faces can set its gap. The melt's height is fixed by an assumed volume for each oxide, which the added thickness mostly repeats.", "note": "This is one small glass. Its step scatters from glass to glass by 0.6 to 1.2 V, depending on the layer, so only the mean of many is a prediction. A state's shares are as the DFT code divides it among the atoms, and another division would give other shares.", "zero_of_the_shifts": "The blank only adds HfO₂ to HfO₂, which should shift nothing, yet its vacuum step lies 0.26 ± 0.05 V from that of the stack with no layer, for an unknown cause. So the zero of these shifts is unsure by about that much, and those from the blank were mostly more negative than the measured ones. This layer's mean shift is negative from the blank and positive from the stack with no layer, so the calculation doesn't show which way it moves a threshold.", "threshold_shift_of_all_cells_V": {"mean": -0.268, "standard_error": 0.062, "cells": 126, "mean_from_the_stack_with_no_layer": 0.007}, "r2SCAN": {"vacuum_step_hafnia_less_silica_eV": -0.626, "slab_gap_eV": 3.274, "highest_filled_state_shares": {"O": 0.96, "Si": 0.0, "Hf": 0.04, "Y": 0.0, "Nb": 0.0}, "lowest_empty_state_shares": {"O": 0.31, "Si": 0.01, "Hf": 0.02, "Y": 0.0, "Nb": 0.66}, "threshold_shift_V": -0.519, "largest_force_left_eV_per_angstrom": 0.107, "dopants": {"Nb": {"effective_coordination_number": 4.63, "oxygen_bond_angstrom": 1.924, "share_of_its_oxygens_on_Si": 0.24, "share_of_its_oxygens_on_Hf": 0.48}, "Y": {"effective_coordination_number": 6.91, "oxygen_bond_angstrom": 2.331, "share_of_its_oxygens_on_Si": 0.0, "share_of_its_oxygens_on_Hf": 0.77}}, "Si_O_Si_bridges": 45, "oxygens_on_one_Si": 6, "O_O_bonds": 0}, "structure_from_the_learned_potentials": {"cell_angstrom": [10.5, 10.5, 30.0], "elements": "O O O O O O O O O Si O O Si Si O Si Si Si O O O O O O O Si O O O O O Si O O O O O O O O O O Si Si Si O Si O O O Si O O O Si Si O O Si Si Si O Si O Si Si O O Si O Si Si O Hf O O Hf Hf Hf O O Hf Hf O O O O Hf O O O O Hf Hf Hf Hf Hf O O O O Hf Hf O O O Hf O Hf O O O Hf Hf O O Hf O O Hf O Hf O O O Hf Hf O O O O O O Hf O O O O O O O O O O O O O O O O Y O O Y O Nb O O O O Nb O Nb Nb O O Nb O O Nb", "tags": "01101110110101000101001000100111001000011100110111111101000100000100111121112212122111121122111111222112222212221121222222121221111122122212111111111111111111111111111111", "positions_angstrom": [[2.528, 2.356, 8.038], [2.186, 8.253, 11.2], [0.353, 10.2, 10.677], [9.384, 2.866, 5.765], [10.219, 0.522, 15.85], [0.333, 3.962, 12.151], [0.766, 9.387, 13.134], [5.701, 1.542, 8.423], [4.277, 1.694, 10.471], [1.452, 7.321, 10.123], [9.777, 0.232, 6.035], [1.436, 5.823, 10.685], [1.121, 2.605, 8.812], [1.482, 9.621, 11.674], [4.651, 5.591, 5.495], [5.046, 5.304, 8.65], [5.757, 1.38, 6.81], [9.704, 9.262, 10.023], [10.267, 6.33, 7.851], [0.645, 1.644, 13.085], [6.161, 8.542, 8.153], [0.676, 4.146, 8.655], [6.989, 9.276, 13.304], [8.3, 8.687, 6.483], [2.06, 7.514, 8.636], [2.782, 2.344, 6.419], [5.057, 0.031, 12.346], [6.246, 7.569, 5.71], [6.214, 5.723, 7.618], [8.459, 9.299, 11.038], [10.38, 7.789, 10.081], [0.059, 5.359, 11.427], [2.756, 3.814, 5.732], [6.211, 10.37, 6.336], [9.113, 2.073, 11.586], [10.495, 1.789, 7.971], [9.468, 9.701, 8.489], [2.093, 6.323, 6.326], [4.251, 1.66, 6.197], [4.423, 9.511, 9.935], [1.054, 2.217, 10.381], [6.28, 8.066, 10.913], [6.706, 8.83, 6.656], [8.045, 3.649, 6.352], [4.138, 0.192, 11.047], [6.757, 2.325, 10.836], [3.29, 5.213, 6.314], [7.992, 7.118, 12.647], [2.655, 0.19, 11.684], [4.74, 6.717, 9.446], [6.131, 0.126, 13.545], [5.387, 4.02, 9.548], [7.402, 0.55, 17.22], [10.332, 6.354, 12.684], [1.117, 7.121, 7.365], [7.64, 2.422, 12.186], [1.428, 1.684, 5.771], [7.371, 4.934, 5.523], [9.78, 4.975, 8.617], [0.169, 2.433, 11.726], [6.162, 5.963, 6.012], [6.855, 2.518, 6.375], [9.676, 9.382, 6.919], [8.59, 4.231, 7.792], [10.389, 1.69, 6.339], [5.393, 8.219, 9.573], [3.717, 4.89, 7.844], [0.492, 8.458, 6.673], [7.414, 8.456, 11.977], [9.43, 5.199, 10.215], [5.544, 2.424, 9.783], [9.14, 6.737, 13.716], [3.669, 9.089, 24.505], [1.69, 6.846, 17.094], [7.558, 7.835, 17.292], [9.491, 7.755, 14.946], [1.92, 2.689, 24.074], [1.92, 7.938, 24.072], [0.121, 4.335, 19.178], [7.172, 6.648, 24.441], [1.628, 3.07, 18.73], [3.669, 5.274, 22.974], [5.42, 7.937, 24.073], [0.302, 8.02, 20.562], [8.766, 2.888, 15.785], [8.939, 3.039, 18.495], [7.273, 2.868, 20.49], [0.173, 0.024, 22.974], [6.967, 8.022, 20.486], [1.976, 0.222, 18.975], [0.168, 3.839, 24.498], [5.419, 9.404, 22.685], [1.912, 1.74, 20.309], [5.533, 1.728, 20.357], [5.32, 6.8, 20.357], [0.308, 9.422, 19.078], [7.263, 4.382, 19.019], [7.168, 5.532, 20.796], [0.171, 6.65, 24.441], [3.671, 1.399, 24.447], [1.92, 4.153, 22.683], [6.99, 9.309, 18.863], [3.682, 9.569, 19.223], [8.922, 9.408, 22.681], [1.922, 1.426, 22.493], [8.923, 6.679, 22.486], [8.92, 2.687, 24.067], [0.171, 9.091, 24.498], [8.996, 1.597, 20.354], [7.167, 3.837, 24.494], [5.417, 1.425, 22.487], [7.171, 1.398, 24.438], [8.876, 7.111, 20.453], [2.006, 6.868, 20.444], [5.42, 6.676, 22.489], [5.828, 2.827, 18.41], [5.418, 2.688, 24.068], [8.919, 4.156, 22.679], [8.926, 1.428, 22.485], [0.169, 5.273, 22.972], [1.922, 6.675, 22.489], [7.17, 0.021, 22.972], [1.719, 5.645, 18.852], [3.67, 3.84, 24.5], [8.87, 8.886, 19.36], [7.169, 5.273, 22.972], [3.67, 0.022, 22.978], [0.172, 5.511, 20.866], [5.349, 0.266, 14.965], [2.116, 8.197, 18.656], [3.645, 5.53, 20.804], [3.754, 2.719, 20.242], [1.923, 9.402, 22.681], [8.921, 7.94, 24.069], [3.745, 0.277, 20.863], [3.67, 6.648, 24.444], [0.17, 1.398, 24.444], [5.418, 4.154, 22.678], [5.238, 8.18, 18.629], [7.17, 9.089, 24.498], [7.253, 0.283, 20.639], [6.176, 2.688, 15.748], [8.944, 5.77, 18.917], [0.068, 2.856, 20.634], [0.108, 5.554, 16.81], [3.73, 2.38, 16.943], [2.176, 8.353, 15.737], [10.328, 7.988, 17.461], [2.585, 0.417, 14.72], [3.681, 8.082, 20.654], [3.569, 4.137, 18.476], [7.512, 5.144, 16.913], [4.928, 8.064, 15.247], [5.59, 6.567, 16.729], [0.153, 0.252, 20.86], [5.279, 1.54, 16.928], [7.179, 1.309, 13.268], [9.759, 0.698, 18.588], [3.995, 10.132, 17.112], [7.553, 3.768, 13.081], [7.219, 4.157, 14.995], [5.518, 5.468, 18.786], [9.052, 6.742, 16.632], [3.727, 9.373, 15.482], [8.679, 5.564, 14.753], [5.824, 5.258, 14.908], [8.952, 1.542, 16.991], [5.405, 0.342, 18.847], [3.451, 5.911, 16.945], [0.837, 0.32, 14.362]]}, "structure_after_r2SCAN": {"cell_angstrom": [10.5, 10.5, 30.0], "elements": "O O O O O O O O O Si O O Si Si O Si Si Si O O O O O O O Si O O O O O Si O O O O O O O O O O Si Si Si O Si O O O Si O O O Si Si O O Si Si Si O Si O Si Si O O Si O Si Si O Hf O O Hf Hf Hf O O Hf Hf O O O O Hf O O O O Hf Hf Hf Hf Hf O O O O Hf Hf O O O Hf O Hf O O O Hf Hf O O Hf O O Hf O Hf O O O Hf Hf O O O O O O Hf O O O O O O O O O O O O O O O O Y O O Y O Nb O O O O Nb O Nb Nb O O Nb O O Nb", "tags": "01101110110101000101001000100111001000011100110111111101000100000100111121112212122111121122111111222112222212221121222222121221111122122212111111111111111111111111111111", "positions_angstrom": [[2.528, 2.356, 8.038], [2.29, 8.175, 11.175], [0.516, 10.162, 10.562], [9.384, 2.866, 5.765], [10.61, 0.41, 15.766], [0.387, 3.938, 12.124], [0.868, 9.346, 13.039], [5.701, 1.542, 8.423], [4.354, 1.705, 10.51], [1.503, 7.27, 10.118], [9.777, 0.232, 6.035], [1.513, 5.746, 10.587], [1.121, 2.605, 8.812], [1.601, 9.564, 11.598], [4.651, 5.591, 5.495], [5.046, 5.304, 8.65], [5.757, 1.38, 6.81], [9.799, 9.252, 9.998], [10.267, 6.33, 7.851], [0.796, 1.619, 13.024], [6.161, 8.542, 8.153], [0.676, 4.146, 8.655], [7.145, 9.21, 13.241], [8.3, 8.687, 6.483], [2.06, 7.514, 8.636], [2.782, 2.344, 6.419], [5.216, 0.022, 12.315], [6.246, 7.569, 5.71], [6.214, 5.723, 7.618], [8.569, 9.326, 11.019], [10.437, 7.762, 10.088], [0.148, 5.319, 11.37], [2.756, 3.814, 5.732], [6.211, 10.37, 6.336], [9.278, 2.01, 11.396], [10.495, 1.789, 7.971], [9.468, 9.701, 8.489], [2.093, 6.323, 6.326], [4.251, 1.66, 6.197], [4.51, 9.498, 9.957], [1.205, 2.207, 10.364], [6.415, 8.015, 10.856], [6.706, 8.83, 6.656], [8.045, 3.649, 6.352], [4.256, 0.19, 11.052], [6.877, 2.303, 10.727], [3.29, 5.213, 6.314], [8.177, 7.071, 12.546], [2.776, 0.123, 11.678], [4.752, 6.712, 9.456], [6.37, 0.104, 13.436], [5.408, 4.022, 9.542], [7.771, 0.465, 17.008], [10.55, 6.387, 12.575], [1.117, 7.121, 7.365], [7.829, 2.38, 12.025], [1.428, 1.684, 5.771], [7.371, 4.934, 5.523], [9.78, 4.975, 8.617], [0.3, 2.406, 11.691], [6.162, 5.963, 6.012], [6.855, 2.518, 6.375], [9.676, 9.382, 6.919], [8.59, 4.231, 7.792], [10.389, 1.69, 6.339], [5.446, 8.195, 9.581], [3.717, 4.89, 7.844], [0.492, 8.458, 6.673], [7.558, 8.404, 11.911], [9.458, 5.189, 10.215], [5.593, 2.432, 9.774], [9.356, 6.74, 13.602], [4.091, 8.975, 24.238], [2.069, 6.746, 16.842], [7.929, 7.726, 17.112], [9.706, 7.753, 14.814], [2.342, 2.574, 23.808], [2.343, 7.824, 23.806], [0.521, 4.227, 18.935], [7.594, 6.534, 24.174], [2.028, 2.974, 18.492], [4.092, 5.16, 22.708], [5.843, 7.823, 23.806], [0.714, 7.927, 20.297], [9.163, 2.772, 15.515], [9.324, 2.973, 18.252], [7.682, 2.772, 20.259], [0.596, -0.09, 22.707], [7.376, 7.922, 20.234], [2.365, 0.125, 18.733], [0.59, 3.725, 24.232], [5.841, 9.29, 22.418], [2.303, 1.635, 20.062], [5.935, 1.637, 20.109], [5.725, 6.72, 20.106], [0.699, 9.33, 18.812], [7.64, 4.288, 18.784], [7.598, 5.436, 20.531], [0.593, 6.536, 24.174], [4.094, 1.285, 24.18], [2.343, 4.039, 22.416], [7.396, 9.219, 18.622], [4.07, 9.463, 18.985], [9.345, 9.294, 22.414], [2.345, 1.312, 22.226], [9.346, 6.565, 22.22], [9.342, 2.572, 23.801], [0.593, 8.977, 24.232], [9.393, 1.498, 20.119], [7.59, 3.723, 24.227], [5.839, 1.311, 22.22], [7.594, 1.284, 24.171], [9.292, 7.025, 20.198], [2.408, 6.77, 20.181], [5.842, 6.562, 22.223], [6.218, 2.747, 18.202], [5.841, 2.573, 23.801], [9.342, 4.042, 22.413], [9.348, 1.314, 22.218], [0.592, 5.159, 22.706], [2.345, 6.561, 22.223], [7.593, -0.093, 22.705], [2.098, 5.546, 18.588], [4.093, 3.726, 24.234], [9.271, 8.818, 19.135], [7.592, 5.159, 22.706], [4.093, -0.092, 22.712], [0.574, 5.415, 20.6], [5.65, 0.266, 14.875], [2.527, 8.095, 18.399], [4.051, 5.418, 20.512], [4.148, 2.614, 20.003], [2.345, 9.288, 22.414], [9.344, 7.826, 23.802], [4.166, 0.176, 20.605], [4.092, 6.534, 24.178], [0.593, 1.284, 24.178], [5.84, 4.04, 22.412], [5.627, 8.106, 18.391], [7.593, 8.975, 24.231], [7.646, 0.188, 20.369], [6.548, 2.618, 15.575], [9.357, 5.703, 18.633], [0.464, 2.761, 20.385], [0.499, 5.465, 16.513], [4.099, 2.3, 16.753], [2.47, 8.292, 15.486], [10.72, 7.864, 17.268], [2.914, 0.367, 14.5], [4.079, 7.976, 20.417], [3.964, 4.08, 18.29], [7.872, 5.027, 16.707], [5.244, 8.035, 15.031], [5.944, 6.526, 16.504], [0.563, 0.155, 20.603], [5.617, 1.421, 16.733], [7.431, 1.244, 13.102], [10.15, 0.631, 18.359], [4.283, 10.036, 16.904], [7.801, 3.724, 12.902], [7.531, 4.078, 14.831], [5.919, 5.402, 18.534], [9.411, 6.608, 16.462], [4.012, 9.31, 15.264], [8.992, 5.506, 14.59], [6.155, 5.2, 14.715], [9.298, 1.489, 16.787], [5.78, 0.259, 18.581], [3.838, 5.842, 16.703], [1.139, 0.265, 14.244]]}, "run_times": ["melt and quench of 2 cells with the learned potential PET-MAD, 64 runs (170 atoms): 3,307 to 7,091 s each on 4 vCPUs (AMD EPYC, Intel Xeon).", "r²SCAN relaxation, 127 runs (170 atoms): 112 to 1,051 s each on 16 vCPUs (AMD EPYC, Intel Xeon).", "HSE06 single point, 4 runs (170 atoms): 429 to 949 s each on 16 vCPUs (AMD EPYC, Intel Xeon)."]}